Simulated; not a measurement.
{"formula": "Ti4GePN2", "space_group": "P-6m2", "property": "Bader charges", "method": {"name": "r²SCAN, with Bader's analysis of the density", "program": "our DFT code", "known_error": "In our tests on over 100 crystals, our DFT code's and VASP's mean charges of an element differed by 0.01 e in the median, and by about 0.3 e at most, in perchlorates, where our DFT code's match a calculation with all the electrons."}, "notes": ["Sites are numbered by element in the order of the structure's list, and are given only where an element's atoms differ by 0.05 e or more.", "A Bader charge is not an oxidation state: in a salt it's usually smaller, and in an alloy it also counts how the atoms share the space.", "Our own script averages the atoms' charges, and gives any maximum of the density on a bond between two like atoms of a non-metal or metalloid to those atoms.", "Electrons between the atoms, as in an electride, count as an atom's unless the density has a maximum there."], "structure": {"cell": {"a": 3.097, "c": 12.012}, "sites": [["Ti", "2g", 0, 0, 0.357], ["Ti", "2h", "1/3", "2/3", 0.1693], ["Ge", "1a", 0, 0, 0], ["P", "1d", "1/3", "2/3", 0.5], ["N", "2i", "2/3", "1/3", 0.2609]], "relaxed_in": "r²SCAN", "starting_structure": "a calculated one from the Open Quantum Materials Database"}, "values": {"mean_charges_e": {"Ti": 1.56, "Ge": -1.1, "P": -1.36, "N": -1.89}, "charges_of_unlike_sites_e": {"Ti1": 1.59, "Ti2": 1.52}, "mean_basin_volumes_Å3": {"Ti": 9.0, "Ge": 21.5, "P": 18.6, "N": 11.8}}, "ground_state": {"method": "r²SCAN", "program": "our DFT code", "energy_above_hull_meV_per_atom": 49, "magnetic_order": "none"}, "run_times": {"this_property": ["Our DFT code, r²SCAN single point with Bader charges (8 atoms, 1,024 k-points): 20 s on 4 vCPUs (AMD EPYC)."]}}